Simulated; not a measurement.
{"formula": "Li3Zn2", "space_group": "R-3m", "property": "Bader charges", "method": {"name": "r²SCAN, with Bader's analysis of the density", "program": "our DFT code", "known_error": "In our tests on over 100 crystals, our DFT code's and VASP's mean charges of an element differed by 0.01 e in the median, and by about 0.3 e at most, in perchlorates, where our DFT code's match a calculation with all the electrons."}, "notes": ["A Bader charge is not an oxidation state: in a salt it's usually smaller, and in an alloy it also counts how the atoms share the space.", "Our own script averages the atoms' charges, and gives any maximum of the density on a bond between two like atoms of a non-metal or metalloid to those atoms.", "Electrons between the atoms, as in an electride, count as an atom's unless the density has a maximum there."], "structure": {"cell": {"a": 4.335, "c": 13.756}, "sites": [["Li", "3a", 0, 0, 0], ["Li", "6c", 0, 0, 0.4037], ["Zn", "6c", 0, 0, 0.1913]], "relaxed_in": "r²SCAN", "starting_structure": "a calculated one, made by putting other elements into a structure from the Materials Project or the Crystallography Open Database and relaxing it with the learned potential PET-OMat"}, "values": {"mean_charges_e": {"Li": 0.84, "Zn": -1.26}, "mean_basin_volumes_Å3": {"Li": 3.9, "Zn": 31.6}}, "ground_state": {"method": "r²SCAN", "program": "our DFT code", "energy_above_hull_meV_per_atom": 1, "magnetic_order": "none"}, "run_times": {"this_property": ["Our DFT code, r²SCAN single point with Bader charges (5 atoms, 1,600 k-points): 11 s on 4 vCPUs (Intel Xeon)."]}}